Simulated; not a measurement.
{"formula": "Ba2PdAg3Bi4", "space_group": "P-4m2", "property": "Bader charges", "method": {"name": "r²SCAN+rVV10, with Bader's analysis of the density", "program": "our DFT code", "known_error": "In our tests on over 100 crystals, our DFT code's and VASP's mean charges of an element differed by 0.01 e in the median, and by about 0.3 e at most, in perchlorates, where our DFT code's match a calculation with all the electrons."}, "notes": ["Sites are numbered by element in the order of the structure's list, and are given only where an element's atoms differ by 0.05 e or more.", "A Bader charge is not an oxidation state: in a salt it's usually smaller, and in an alloy it also counts how the atoms share the space.", "Our own script averages the atoms' charges, and gives any maximum of the density on a bond between two like atoms of a non-metal or metalloid to those atoms.", "Electrons between the atoms, as in an electride, count as an atom's unless the density has a maximum there.", "The values leave out spin–orbit coupling."], "structure": {"cell": {"a": 4.942, "c": 11.525}, "sites": [["Ba", "2g", 0, 0.5, 0.2361], ["Pd", "1a", 0, 0, 0], ["Ag", "1b", 0.5, 0.5, 0], ["Ag", "2g", 0, 0.5, 0.6371], ["Bi", "1c", 0.5, 0.5, 0.5], ["Bi", "1d", 0, 0, 0.5], ["Bi", "2g", 0, 0.5, 0.8791]], "relaxed_in": "r²SCAN+rVV10", "starting_structure": "a calculated one from the Alexandria database"}, "values": {"mean_charges_e": {"Ba": 1.3, "Pd": -0.55, "Ag": -0.32, "Bi": -0.28}, "charges_of_unlike_sites_e": {"Ag1": -0.22, "Ag2": -0.37, "Bi1": -0.23, "Bi2": -0.22, "Bi3": -0.32}, "mean_basin_volumes_Å3": {"Ba": 28.8, "Pd": 24.1, "Ag": 23.8, "Bi": 32.1}}, "ground_state": {"method": "r²SCAN+rVV10", "program": "our DFT code", "energy_above_hull_meV_per_atom": 53, "magnetic_order": "none"}, "notes_on_the_results": {"notes": ["The remaining notes are on the crystal's structure and ground state.", "Spin–orbit coupling takes the ground state's density of states at the Fermi level from 0.44 to 0.32 per eV per atom."]}, "run_times": {"this_property": ["Our DFT code, r²SCAN+rVV10 single point with Bader charges (10 atoms, 294 k-points): 57 s on 4 vCPUs (Intel Xeon)."]}}